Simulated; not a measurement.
{"formula": "YAuSn", "space_group": "P6_3mc", "property": "surface energy and work function", "of": {"face": "(0 0 0 1)", "terminations": ["half a plane of Y, with Au at 1.28 Å beneath it as cut", "half a plane of Y, with Sn at 1.68 Å beneath it as cut"]}, "method": {"name": "r²SCAN on a slab", "program": "dft", "known_error": "In our r²SCAN tests, work functions were 0.2 eV too low on average and up to 0.7 (37 faces of 16 crystals), and five elements' mean surface energies within 21% of measurement; compounds' are untested."}, "notes": ["The surface stress is rough: in our test on one face of a metal, it went from 0.8 to 1.9 N/m with the mesh and the thickness.", "The cut leaves half of one plane on each side, and a face that ends in a whole plane can have very different values.", "The cut breaks 15.9 Y–Au (2.98 to 3.65 Å), 15.9 Y–Sn (3.18 to 3.39 Å), 5.3 Au–Sn (2.96 Å) and 5.3 Y–Y (3.74 Å) bonds per nm², for the two new faces together.", "The slab's two sides differ, so its energy and stress are their means, and any pair of numbers is in the order of the terminations.", "The slab is bare and stoichiometric. A learned potential (PET-OMat) chose its cut and starting positions, from which r²SCAN relaxed it, with its middle held. A reconstruction may have been missed, and no other thickness was tried.", "The values leave out spin–orbit coupling.", "The remaining notes are on the crystal's structure and ground state.", "A real form can lie above another if it is made at high pressure or temperature. DFT can also misrank two forms, as r²SCAN puts rutile above anatase, and hcp Co above bcc."], "structure": {"cell": {"a": 4.669, "c": 7.481}, "sites": [["Y", "2a", 0, 0, 0], ["Au", "2b", "1/3", "2/3", 0.1712], ["Sn", "2b", "1/3", "2/3", 0.775]], "relaxed_in": "r²SCAN", "starting_structure": "a measured one from the Crystallography Open Database", "slab": {"atoms": 24, "thickness_A": 15.0, "surface_cell": {"a": 4.67, "b": 8.09, "gamma": 90.0}}}, "values": {"mean_surface_energy_J_per_m2": 1.31, "work_function_eV": [2.39, 2.79], "mean_tensile_surface_stress_averaged_over_directions_N_per_m": 0.5, "outer_atoms_move_out_from_slab_middle_A": [{"Y": -0.32}, {"Y": -0.43}]}, "ground_state": {"method": "r²SCAN", "program": "dft", "energy_above_hull_meV_per_atom": 51, "magnetic_order": "none"}, "notes_on_the_results": {"notes": ["Another cut of this face gives 1.27 J/m², as the mean of its two sides.", "The remaining notes are on the crystal's structure and ground state.", "The crystal lies 51 meV per atom above another structure of this formula, one built by analogy with a form of HoAuSn, in space group F-43m."]}, "run_times": {"this_property": ["The learned potential PET-OMat, first guess at the structure, which DFT may not use (6 atoms): 9 s on 4 vCPUs (Intel Xeon).", "The learned potential PET-OMat, screening and relaxations of candidate slabs, 3 runs (at most 112 atoms): from 27 s (1 face) to 4.5 min (12 faces) on 16 vCPUs, summing to 6.0 min.", "r²SCAN relaxation in a fixed cell, 6 runs (cell with vacuum): from 13 s (12 atoms, 64 k-points, 4 steps) to 4.9 min (60 atoms, 16 k-points, 7 steps) on 16 vCPUs (AMD EPYC), summing to 11 min.", "r²SCAN single point, 7 runs: from 31 s (12 atoms, 756 k-points) to 3.2 min (60 atoms, 30 k-points, cell with vacuum) on 16 vCPUs (AMD EPYC), summing to 10 min.", "r²SCAN single point, 4 runs: from 26 s (6 atoms, 1,296 k-points) to 1.9 min (6 atoms, 1,632 k-points) on 4 vCPUs (AMD EPYC), summing to 4.7 min.", "Together these used 7.6 vCPU-hours.", "These runs were for 6 cuts of its faces together."]}}